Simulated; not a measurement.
{"title": "Selective deposition: binding and first reactions of Ti(NMe₂)₄ [tetrakis(dimethylamido)titanium] on a disordered RuO₂ layer on Ru(0001), with 3.8 OH per nm² (a model of ruthenium's native oxide)", "notation": "A star marks what is bound to the surface. NMe₂ is dimethylamido.", "series": [{"series": "Selective deposition: Ti(NMe₂)₄ [tetrakis(dimethylamido)titanium] on each surface", "what_changes": "the surface"}, {"series": "Selective deposition: each precursor on a disordered RuO₂ layer on Ru(0001), with 3.8 OH per nm² (a model of ruthenium's native oxide)", "what_changes": "the precursor"}], "method": {"slab": "The slab has 3 atomic layers of the metal, of which the lowest is held at the bulk's places, under 16 formula units of RuO₂ that a learned potential cooled from 1400 K. r²SCAN+rVV10 chose the places of three split water molecules, and then relaxed shaken forms and the potential's annealed ones, until 60 further shakes gained under 0.02 eV. For this record DFT relaxed all but the 25 held atoms of the slab's 132 (Ru₉₁H₆O₃₅), in a periodic cell of 13.49 by 13.49 Å at 120° (1.57 nm²) that is 32.5 Å high.", "dft": "Plane-wave PAW DFT, with a cutoff of 540 eV (around which the plane waves fade out), the single k-point (0.25, 0.25), Gaussian smearing of 0.2 eV and a dipole correction. Each gas is one molecule in a box, at the same cutoff. Structures were converged on r²SCAN+rVV10's own forces, to 0.03 eV/Å unless a doubt says otherwise, by our optimiser, in which a learned potential only chooses the next point. Each energy is then a single point with a search for lower electronic states, magnetic ones included. The values in optB88-vdW, rev-vdW-DF2 and RPBE are such single points on r²SCAN+rVV10's structures, and not those methods' own minima or saddles. RPBE has no dispersion term, so can put a state that dispersion binds, as it does a large adsorbed molecule, far too high.", "search_for_poses": "Poses of the whole molecule were proposed by the learned potential PET-MAD-S 1.6.0, the learned potential PET-OMat-S 1.0.0 and another learned potential, from 320 starts and by brief heating. DFT relaxed 7 of the lowest. The bound state is the lowest that stayed whole, of those and of the reactions' own starts, and a lower one may exist.", "search_for_reactions": "The sorts of reaction were chosen by rule, from the molecule's groups and the face's sites. Each was searched with the potential PET-MAD (PET-MAD-S 1.6, learned from r²SCAN without spin), with D3(BJ) added, from many docked starts at a few sites of each kind and from the lowest poses, by climbing from half-made bonds and by driving them. DFT followed the likeliest paths of the likeliest sorts, going by their tops and by how firmly their products are held. A product is its own path's, and a lower one may lie at another site. A saddle has a negative curvature in DFT, and was followed down on both sides. No barrier was searched for between the gas, the bound state and a path's own start. A lower path, or another reaction altogether, may exist.", "warnings": "The optimiser's points go through the program's interface for dynamics, which can warn of a trajectory's energy whenever the search jumps to an unrelated structure. A real change of electronic state at a given structure shows against its single point, and is then listed as a doubt.", "states": "All of these are r²SCAN+rVV10's, unless a key names another method. An atom's number is its place in the cell, and a bonded neighbour is any atom within about 1.3 times the sum of the covalent radii, which at a saddle can be a mere contact. Energies count from the surface before the step, with any arriving gas far away. An imaginary wavenumber is from DFT's curvature along a direction that the optimiser's model gave, so its size is a lower limit. Atoms' moments are Hirshfeld's. Where a molecule has no bound empty level, its LUMO is a state of its box. A d band's centre is taken from 10 eV below the Fermi level to 5 eV above. The dipole is the whole cell's, and is positive where its positive end is on top. Lists of vibrations hold the other atoms still, and so can give a smaller imaginary one. Positions are those of the molecule and the atoms that hold it, with the vacuum along +z."}, "known_errors": ["This method's transition states missed our check against measurements: r²SCAN+rVV10 put 18 of 19, mostly of small molecules on silicon and metals, lower against the gas than experiments do, and was off by 0.38 eV on average (76% of their mean size, or 3.7 decades in a rate at 250 °C), and rev-vdW-DF2 by 0.30 eV (59%). A second check judged r²SCAN+rVV10's mean errors by pass marks that we fixed beforehand. Its measurements are mostly of small molecules, and its desorptions mostly of weakly bound ones, near 200 K. The 55 free-energy barriers to desorption from metals were 22% off, mostly too high, which passes, but is no better than guessing one value for all (rev-vdW-DF2 was 30% off, mostly too low, and misses). Without Au and Ag r²SCAN+rVV10's error is 32%, which would miss. The 31 on bare oxides and graphite were 18% off, which passes (rev-vdW-DF2 was 29% off, and misses). The 20 prefactors of desorption were 1.5 decades off, mostly too high, which only just passes, but is no better than guessing one value for all. The 16 free-energy barriers to a first reaction on metals were 26% off, mostly too low, which misses (rev-vdW-DF2 was 26% off, mostly too low, and misses). The 14 free-energy barriers to a layer's decomposition on metals were 51% off, mostly too high, which misses, and is no better than guessing one value for all (rev-vdW-DF2 was 50% off, and misses). The worst was four times too high, in a perfect layer that left its fragments no free site, and 3 more layers gave no value. The 10 chances that a precursor reacts at a collision were 4.2 decades off, too high in 8, which misses, and is no better than guessing one value for all (rev-vdW-DF2 was 4.0 decades off, too high in 8, and misses). About half of those references are our estimates from the dose that saturates a face, whereas the calculation is for its best site. The 12 chances that H₂ or CH₄ reacts at a collision with a metal were 1.6 decades off, too high in 12, which passes (rev-vdW-DF2 was 1.0 decades off, too high in 10, and passes). The 43 full layers' densities were 27% off, which misses. On metals the outcome was right for 42 of 43 molecules that react on heating, and 18 of 27 that leave whole, which misses. Another 5 of its slowest cases hadn't ended. No rate was checked for a precursor of Mo, Ru or Hf, on a native oxide, or for any precursor on a layer.", "In r²SCAN+rVV10, 39 bound states moved by 0.02 eV on average (1% of the binding), and by 0.2 eV at most. The tops of 34 fastest reactions moved by 0.11 eV (11% of the barrier): four were lower by 0.1 to 0.5 eV, and three were higher, the worst by 0.8 and 1.2 eV. Once a slower reaction's top fell by 0.5 eV, which made it the fastest. Both searches share their potentials and their rules for sites, so they can miss the same path.", "Outside the rates, energies are electronic ones, extrapolated to no smearing, with no zero-point, thermal or entropy terms and no spin–orbit coupling. They hold for this slab and coverage, and the slab's size wasn't varied for this case.", "The face is one ideal slab, without steps, defects or impurities other than any that its description names, and it carries one such molecule in each cell.", "These are calculated steps on ideal slabs, and no forecast of whether or where a film grows, even where the methods agree. A rule that we built on such steps called 22 of 50 published cases of selective deposition rightly (44%), where always saying “no selectivity” gets 25."], "doubts": ["Some of these results are doubtful; see the notes after them."], "binding": {"value": {"quantity": "adsorption energy, which is negative where it binds. With its sign turned it's the barrier to desorption, if none lies in the way of adsorption", "eV": {"r²SCAN+rVV10": -3.46, "optB88-vdW": -3.02, "rev-vdW-DF2": -2.65, "RPBE": 0.04}, "agreement": "The slab's 3 methods with dispersion agree on the sign, and span 0.81 eV, or 23% of r²SCAN+rVV10's value. RPBE, without dispersion, has the opposite sign to r²SCAN+rVV10."}, "relaxed_poses_above_the_lowest_in_r²SCAN+rVV10_eV": "0.00, 0.11, 0.73, 0.75, 0.79, 1.24 (it reacted), 1.27 (it reacted). These are the relaxations' own energies, before any search for a lower magnetic state.", "held_by": "1 bond between its Ti and the face's O and 2 bonds between its N and the face's Ru", "shortest_distances_Å": {"its Ti to the face's O": 2.01, "its N to the face's Ru": 2.05}, "its_most_stretched_bond": "Ti–N, by 12%", "states": {"the surface alone": {"bonded_neighbours_Å": {"O111": "Ru118 1.87, Ru91 1.87", "Ru118": "O110 1.81, O111 1.87, O77 1.90, O113 1.98, O130 2.06"}, "bader_charges_e": {"O111": -0.8, "Ru118": 1.8}, "moments_muB": {"cell": -3.83, "O111": 0.0, "Ru118": -0.09}, "work_function_eV": 5.54, "d_band_centres_from_the_fermi_level_eV": {"Ru118": -1.68}, "cell's_moment_by_method_muB": {"r²SCAN+rVV10": 3.8, "rev-vdW-DF2": 0.0, "optB88-vdW": 0.0, "RPBE": 0.4}, "dipole_e_Å": -0.24}, "the free molecule": {"bonded_neighbours_Å": {"Ti133": "N144 1.91, N162 1.91, N153 1.91, N135 1.91", "N135": "C136 1.44, C134 1.45, Ti133 1.91"}, "bader_charges_e": {"Ti133": 2.07, "N135": -1.22}, "homo_lumo_gap_eV": {"r²SCAN+rVV10": 3.46}}, "the bound molecule": {"bonded_neighbours_Å": {"O111": "Ru118 1.94, Ru91 2.03, Ti133 2.01", "Ti133": "N144 1.92, N153 1.95, N162 2.04, N135 2.15, O111 2.01", "N135": "C136 1.47, C134 1.47, Ru118 2.05, Ti133 2.15"}, "bader_charges_e": {"O111": -1.05, "Ru118": 1.79, "Ti133": 2.09, "N135": -1.1, "sum over the atoms from the gas": 0.58}, "moments_muB": {"cell": -6.49, "O111": -0.13, "Ru118": -0.95, "Ti133": -0.01, "N135": -0.01}, "work_function_eV": 4.25, "dipole_e_Å": 0.89}}, "vibrations": {"method": "r²SCAN+rVV10, harmonic, with imaginary wavenumbers written as negative", "moving_atoms": "C8H24N4OTi", "zero_point_energy_less_the_reactants_eV": 0.2, "wavenumbers_per_cm": [3169, 3157, 3137, 3109, 3102, 3093, 3075, 3069, 3069, 3067, 3065, 3054, 3010, 3002, 2998, 2991, 2989, 2987, 2967, 2956, 2944, 2934, 2933, 2921, 1509, 1504, 1498, 1496, 1491, 1488, 1488, 1482, 1482, 1474, 1474, 1471, 1468, 1462, 1460, 1451, 1449, 1440, 1439, 1432, 1421, 1415, 1412, 1407, 1258, 1254, 1244, 1236, 1159, 1155, 1152, 1152, 1139, 1138, 1129, 1123, 1094, 1089, 1086, 1082, 1063, 1058, 1036, 1018, 969, 955, 917, 914, 569, 560, 557, 547, 527, 514, 492, 482, 417, 381, 374, 357, 338, 331, 325, 321, 311, 305, 294, 280, 274, 262, 261, 244, 239, 234, 216, 201, 186, 182, 167, 152, 137, 133, 126, 116, 106, 87, 74, 58, 46, 33]}, "positions_Å": "O77 5.28 12.88 12.17; Ru91 2.54 14.32 14.13; O110 7.00 14.65 13.94; O111 3.80 12.81 14.64; O113 4.23 15.29 13.83; Ru118 5.46 13.68 14.13; O130 6.29 11.82 14.35; Ti133 3.54 13.30 16.57; C134 6.42 13.05 16.85; N135 5.53 14.00 16.16; C136 5.97 15.36 16.49; H137 7.41 13.04 16.40; H138 6.50 13.35 17.90; H139 6.02 12.04 16.81; H140 5.75 15.58 17.54; H141 5.48 16.10 15.86; H142 7.05 15.44 16.34; C143 1.68 11.30 17.69; N144 2.71 11.57 16.70; C145 3.06 10.36 15.99; H146 1.97 10.47 18.36; H147 1.50 12.18 18.31; H148 0.75 11.02 17.20; H149 3.58 10.59 15.05; H150 2.16 9.79 15.72; H151 3.70 9.69 16.59; C152 4.16 12.35 19.36; N153 3.81 13.46 18.50; C154 3.91 14.70 19.25; H155 4.14 11.41 18.81; H156 3.47 12.27 20.21; H157 5.17 12.47 19.78; H158 3.71 15.56 18.62; H159 3.19 14.71 20.08; H160 4.91 14.83 19.69; C161 0.93 14.59 16.67; N162 2.29 14.85 16.15; C163 2.57 16.28 16.33; H164 0.64 13.56 16.53; H165 0.93 14.84 17.74; H166 0.21 15.24 16.16; H167 3.55 16.55 15.93; H168 1.81 16.87 15.82; H169 2.52 16.53 17.39"}, "notes_on_the_binding": ["In optB88-vdW the atoms' moments differ much from r²SCAN+rVV10's in the surface alone and the bound molecule.", "In rev-vdW-DF2 the atoms' moments differ much from r²SCAN+rVV10's in the surface alone and the bound molecule.", "In RPBE the atoms' moments differ much from r²SCAN+rVV10's in the surface alone and the bound molecule."], "reactions": [{"sort": "exchange of its NMe₂ with the face's O–H", "equation": "O–H* + Ti(NMe₂)₄ → O–Ti(NMe₂)₃* + HNMe₂", "reacting_bonds": {"where_the_path's_search_began": "at an O atom bonded to two Ru, with the proton of a neighbour, an OH bonded to two Ru", "bonds_to_form": ["H129–N144", "Ti133–O111"], "bonds_to_break": ["O81–H129"], "bonds_free_to_break_or_stay": ["Ti133–N144"]}, "outcome": "One saddle was found on the path.", "doubts": ["Some of these results are doubtful; see the notes after them."], "values": [{"quantity": "barrier, from the bound molecule to the highest saddle", "eV": {"r²SCAN+rVV10": 0.49, "optB88-vdW": 0.49, "rev-vdW-DF2": 0.45, "RPBE": 0.68}, "agreement": "The slab's 3 methods with dispersion span 0.04 eV, or 8% of r²SCAN+rVV10's value."}, {"quantity": "energy of the highest saddle, from the reactants apart", "eV": {"r²SCAN+rVV10": -2.97, "optB88-vdW": -2.54, "rev-vdW-DF2": -2.2, "RPBE": 0.72}, "agreement": "The slab's 3 methods with dispersion agree on the sign, and span 0.77 eV, or 26% of r²SCAN+rVV10's value. RPBE, without dispersion, has the opposite sign to r²SCAN+rVV10."}, {"quantity": "reaction energy with all the products on the surface, from the reactants apart", "eV": {"r²SCAN+rVV10": -3.72, "optB88-vdW": -3.39, "rev-vdW-DF2": -3.02, "RPBE": -0.13}, "agreement": "The slab's 3 methods with dispersion agree on the sign, and span 0.70 eV, or 19% of r²SCAN+rVV10's value. RPBE, without dispersion, has the same sign as r²SCAN+rVV10."}, {"quantity": "reaction energy with the by-product in the gas, from the reactants apart", "eV": {"r²SCAN+rVV10": -2.55, "optB88-vdW": -2.37, "rev-vdW-DF2": -2.13, "RPBE": -0.46}, "agreement": "The slab's 3 methods with dispersion agree on the sign, and span 0.42 eV, or 16% of r²SCAN+rVV10's value. RPBE, without dispersion, has the same sign as r²SCAN+rVV10."}, {"quantity": "desorption energy of the by-product, which includes the surface's relaxation afterwards, with no barrier searched for", "eV": {"r²SCAN+rVV10": 1.17, "optB88-vdW": 1.02, "rev-vdW-DF2": 0.89, "RPBE": -0.33}, "agreement": "The slab's 3 methods with dispersion agree on the sign, and span 0.28 eV, or 24% of r²SCAN+rVV10's value. RPBE, without dispersion, has the opposite sign to r²SCAN+rVV10."}], "notes": ["In optB88-vdW the atoms' moments differ much from r²SCAN+rVV10's in the surface before the step, the path's start, the saddle, the path's end and the surface after the step.", "In rev-vdW-DF2 the atoms' moments differ much from r²SCAN+rVV10's in the surface before the step, the path's start, the saddle, the path's end and the surface after the step.", "In RPBE the atoms' moments differ much from r²SCAN+rVV10's in the surface before the step, the path's start, the saddle, the path's end and the surface after the step."], "states": [{"state": "the path's start", "is": "a minimum", "energy_eV": -3.46, "lengths_Å": {"H129–N144": 3.09, "Ti133–O111": 2.01, "O81–H129": 0.99, "Ti133–N144": 1.92}, "bonded_neighbours_Å": {"O81": "H129 0.99, Ru91 2.01, Ru121 2.02", "O111": "Ru118 1.94, Ru91 2.03, Ti133 2.01", "H129": "O81 0.99", "Ti133": "N144 1.92, N153 1.95, N162 2.04, N135 2.15, O111 2.01", "N144": "C145 1.45, C143 1.45, Ti133 1.92"}, "bader_charges_e": {"O81": -1.05, "O111": -1.05, "H129": 0.64, "Ti133": 2.09, "N144": -1.17, "sum over the atoms from the gas": 0.58}, "moments_muB": {"cell": -6.5, "O81": -0.07, "O111": -0.13, "H129": -0.01, "Ti133": -0.01, "N144": -0.01}, "work_function_eV": 4.24, "dipole_e_Å": 0.89, "other_bonds_since_the_reactants": "Ru91–N162, O108–Ru121 and Ru118–N135 formed, and O87–Ru121 parted"}, {"state": "the saddle", "is": "a saddle", "energy_eV": -2.97, "lengths_Å": {"H129–N144": 1.52, "Ti133–O111": 1.96, "O81–H129": 1.1, "Ti133–N144": 2.07}, "angles_deg": {"O81–H129–N144": 155, "Ti133–N144–H129": 92, "N144–Ti133–O111": 78}, "imaginary_wavenumber_per_cm": 578, "bonded_neighbours_Å": {"O81": "H129 1.10, Ru91 1.96, Ru121 2.04", "O111": "Ru118 1.95, Ru91 2.04, Ti133 1.96", "H129": "O81 1.10", "Ti133": "N153 1.94, N162 2.01, N144 2.07, N135 2.16, O111 1.96", "N144": "C143 1.46, C145 1.47, Ti133 2.07"}, "bader_charges_e": {"O81": -1.02, "O111": -1.05, "H129": 0.59, "Ti133": 2.06, "N144": -1.15}, "moments_muB": {"cell": -6.13, "O81": -0.13, "H129": 0.0, "Ti133": -0.01, "N144": 0.0}, "work_function_eV": 4.08, "dipole_e_Å": 1.04, "other_bonds_since_the_reactants": "Ru91–N162, O108–Ru121 and Ru118–N135 formed, and O87–Ru121 parted"}, {"state": "the path's end", "is": "a minimum", "energy_eV": -3.72, "lengths_Å": {"H129–N144": 1.03, "Ti133–O111": 1.91, "O81–H129": 2.04, "Ti133–N144": 2.26}, "bonded_neighbours_Å": {"O81": "Ru91 1.88, Ru121 1.93", "O111": "Ti133 1.91, Ru118 1.99, Ru91 2.05", "H129": "N144 1.03", "Ti133": "O111 1.91, N153 1.95, N162 2.00, N135 2.11, N144 2.26", "N144": "H129 1.03, C143 1.47, C145 1.48, Ti133 2.26"}, "bader_charges_e": {"O81": -0.82, "O111": -1.06, "H129": 0.46, "Ti133": 2.06, "N144": -1.12}, "moments_muB": {"cell": -5.43, "O81": -0.2, "O111": -0.07, "H129": 0.0, "Ti133": 0.0, "N144": 0.0}, "work_function_eV": 3.8, "dipole_e_Å": 1.28, "other_bonds_since_the_reactants": "Ru91–N162, O108–Ru121 and Ru118–N135 formed, and O87–Ru121 parted"}, {"state": "the surface after the step", "is": "a minimum", "lengths_Å": {"Ti133–O111": 1.81}, "bonded_neighbours_Å": {"O81": "Ru91 1.86, Ru121 1.92", "O111": "Ti133 1.81, Ru118 2.03, Ru91 2.06", "Ti133": "O111 1.81, N153 1.88, N135 2.03, N162 2.03"}, "bader_charges_e": {"O81": -0.76, "O111": -1.01, "Ti133": 1.98}, "moments_muB": {"cell": -2.49, "O81": -0.2, "O111": 0.0, "Ti133": -0.01}, "work_function_eV": 4.0, "cell's_moment_by_method_muB": {"r²SCAN+rVV10": 2.5, "rev-vdW-DF2": 1.0, "optB88-vdW": 1.1, "RPBE": 1.3}, "dipole_e_Å": 1.1, "other_bonds_since_the_reactants": "Ru91–N162, O108–Ru121 and Ru118–N135 formed, and O87–Ru121 parted"}, {"state": "the leaving gas", "is": "a molecule of C₂H₇N", "lengths_Å": {"H129–N144": 1.01}, "bonded_neighbours_Å": {"H129": "N144 1.01", "N144": "H129 1.01, C143 1.45, C145 1.45"}, "bader_charges_e": {"H129": 0.34, "N144": -1.03}, "homo_lumo_gap_eV": {"r²SCAN+rVV10": 5.15}}], "vibrations_at_its_top": {"method": "r²SCAN+rVV10, harmonic, with imaginary wavenumbers written as negative", "moving_atoms": "C8H25N4OTi", "zero_point_energy_less_the_reactants_eV": 0.09, "wavenumbers_per_cm": [3196, 3151, 3144, 3098, 3096, 3078, 3072, 3071, 3065, 3063, 3062, 3034, 3028, 3022, 3000, 2993, 2991, 2978, 2976, 2972, 2960, 2935, 2928, 2925, 1643, 1518, 1506, 1505, 1497, 1491, 1491, 1486, 1483, 1481, 1476, 1472, 1470, 1469, 1464, 1458, 1453, 1448, 1443, 1440, 1433, 1423, 1420, 1415, 1406, 1265, 1243, 1234, 1234, 1232, 1162, 1161, 1155, 1141, 1138, 1136, 1125, 1118, 1096, 1088, 1085, 1077, 1068, 1045, 1038, 1020, 967, 930, 919, 915, 609, 590, 580, 565, 532, 519, 503, 499, 497, 438, 387, 365, 357, 343, 334, 315, 306, 295, 283, 276, 270, 268, 259, 253, 245, 234, 223, 215, 209, 194, 174, 165, 152, 148, 143, 131, 127, 102, 85, 67, 54, 45, -549]}, "positions_Å": {"the saddle": "O81 7.79 1.45 14.38; Ru91 9.28 2.70 14.13; O111 10.52 1.13 14.52; Ru118 12.21 2.02 14.11; Ru121 7.01 2.27 12.69; H129 8.18 0.61 14.97; Ti133 10.12 1.62 16.38; C134 12.98 1.28 16.88; N135 12.16 2.28 16.16; C136 12.61 3.61 16.58; H137 14.00 1.26 16.50; H138 12.98 1.52 17.94; H139 12.57 0.27 16.76; H140 12.28 3.82 17.61; H141 12.25 4.38 15.91; H142 13.71 3.64 16.57; C143 7.93 -0.42 17.11; N144 8.93 -0.05 16.11; C145 9.59 -1.27 15.61; H146 8.35 -1.08 17.87; H147 7.54 0.46 17.61; H148 7.10 -0.95 16.63; H149 10.02 -1.09 14.62; H150 8.87 -2.09 15.53; H151 10.39 -1.61 16.28; C152 10.58 0.22 18.96; N153 10.23 1.46 18.31; C154 10.14 2.53 19.27; H155 10.67 -0.60 18.24; H156 9.83 -0.08 19.70; H157 11.54 0.30 19.49; H158 9.89 3.48 18.79; H159 9.37 2.32 20.03; H160 11.09 2.67 19.81; C161 7.72 3.21 16.66; N162 9.09 3.33 16.12; C163 9.51 4.72 16.31; H164 7.32 2.21 16.52; H165 7.74 3.45 17.73; H166 7.05 3.91 16.15; H167 10.43 4.94 15.78; H168 8.73 5.39 15.93; H169 9.64 4.93 17.37"}, "notes_on_the_results": {"doubts": ["The single point of the saddle has a force of 0.11 eV/Å, where the run that made its structure had 0.01.", "The program warned of the electronic state or energy of the surface after the step (changed order)."]}}, {"sort": "scission of its Ti–NMe₂ bond", "equation": "Ti(NMe₂)₄ → Ti(NMe₂)₃* + NMe₂*", "reacting_bonds": {"where_the_path's_search_began": "with the molecule's Ti brought to an O atom bonded to two Ru, and its N to a Ru atom bonded to four O", "bonds_to_break": ["Ti133–N135"], "pairs_that_the_search_drew_together": ["Ti133–O122", "N135–Ru76"]}, "outcome": "Two saddles were found on the path. The product has a lower form, which a learned potential found and DFT relaxed, and the way to it wasn't calculated. The reaction energy is that form's.", "values": [{"quantity": "barrier, from the bound molecule to the highest saddle", "eV": {"optB88-vdW": 1.52, "rev-vdW-DF2": 1.56, "RPBE": 2.18}}, {"quantity": "energy of the highest saddle, from the reactants apart", "eV": {"optB88-vdW": -1.5, "rev-vdW-DF2": -1.09, "RPBE": 2.22}}, {"quantity": "reaction energy with all the products on the surface, from the reactants apart", "eV": {"r²SCAN+rVV10": -2.72, "optB88-vdW": -2.39, "rev-vdW-DF2": -1.98, "RPBE": 0.93}, "agreement": "The slab's 3 methods with dispersion agree on the sign, and span 0.74 eV, or 27% of r²SCAN+rVV10's value. RPBE, without dispersion, has the opposite sign to r²SCAN+rVV10."}], "notes": ["Where two minima follow each other on the path, the saddle between them wasn't located. They can differ in conformation or in bonding.", "In optB88-vdW the atoms' moments differ much from r²SCAN+rVV10's in the surface before the step, the path's start, saddle 1, saddle 2, the path's end and the settled product.", "In rev-vdW-DF2 the atoms' moments differ much from r²SCAN+rVV10's in the surface before the step, the path's start, saddle 1, saddle 2, the path's end and the settled product.", "RPBE's values are less sure, since the program warned of saddle 2 (changed order).", "In RPBE the atoms' moments differ much from r²SCAN+rVV10's in the surface before the step, the path's start, saddle 1, saddle 2, the path's end and the settled product."], "states": [{"state": "saddle 1", "is": "a saddle", "lengths_Å": {"Ti133–N135": 2.11, "Ti133–O122": 3.31, "N135–Ru76": 2.84}, "imaginary_wavenumber_per_cm": 51, "bonded_neighbours_Å": {"Ru76": "O122 1.89, O101 1.95, O104 2.03, O95 2.15, Ru65 2.72", "O122": "Ru82 1.86, Ru76 1.89", "N135": "C136 1.46, C134 1.46, Ti133 2.11"}, "bader_charges_e": {"Ru76": 1.24, "O122": -0.85, "Ti133": 2.15, "N135": -1.09, "sum over the atoms from the gas": 0.73}, "moments_muB": {"cell": -7.78, "Ru76": -0.94, "O122": -0.16, "Ti133": 0.0, "N135": -0.05}, "work_function_eV": 4.49, "dipole_e_Å": 0.68, "other_bonds_since_the_reactants": "O81–Ti133, Ru91–N144, O108–Ru121 and O111–Ti133 formed, and O81–Ru121 and Ti133–N144 parted"}, {"state": "the settled product", "bonded_neighbours_Å": {"Ru76": "N135 1.90, O101 1.95, O104 1.96, O122 2.06, O95 2.28, Ru65 2.85", "O122": "H129 0.98, Ru82 1.94, Ru76 2.06", "Ti133": "O81 1.83, N153 1.87, N162 1.90, N144 2.06", "N135": "C136 1.43, C134 1.45, Ru76 1.90"}, "bader_charges_e": {"Ru76": 1.33, "O122": -1.05, "Ti133": 2.06, "N135": -0.94}, "moments_muB": {"cell": -2.3, "Ru76": -0.01, "O122": 0.0, "Ti133": 0.0, "N135": 0.01}, "work_function_eV": 4.05, "dipole_e_Å": 1.06}], "notes_on_the_results": {"doubts": ["By intermediate 2, O81–H129 parted too. The energies include that."]}}], "other_sorts_that_were_searched": [{"sort": "scission of one of its C–H bonds", "equation": "Ti(NMe₂)₄ → C₈H₂₃N₄Ti* + H*, by C–H scission", "outcome": "The potential ranked it behind those above, so DFT didn't follow it."}], "rates": {"about": "Rates are by transition-state theory, from each named method's energies on r²SCAN+rVV10's structures, with a value for each temperature. The spread is the range of the methods' logarithms. rev-vdW-DF2 and optB88-vdW are close kin, so their agreement shows little. Gases are ideal, with their translation, rigid rotation, symmetry number and spin. Calculated vibrations are r²SCAN+rVV10's harmonic ones, of the whole molecule and of the surface's light atoms that it engages. A small imaginary one counts as real, and any under 50 cm⁻¹ is raised to that. Estimated vibrations come from a rule of ours, which turns a gas's rigid motions into soft vibrations and is fitted to calculated ones, so their prefactors are only typical ones. On 919 calculated states, most of them outside that fit, it misses the free energy's thermal part by 12% on average (about 13-fold in a rate at 280 °C), and by far more with bulky ligands, so it's shifted to match a like calculated state where there is one. Every site is taken to cover 0.2 nm², to match the calculated one, to ignore its neighbours and to trap each molecule that strikes it while it's empty. Desorption follows from that by detailed balance. “At once” marks a constant over kT/h, about 10¹³ s⁻¹, where this theory fails and no spread is given. A reaction's rate is how fast an unreacted site is converted for good, if that were its only reaction. A product can fall back until its by-product leaves, or until a further step uses it up, which is assumed to take a second. Only the time that a site spends unreacted is counted, so a rate can exceed that step's. The rate includes the wait for a molecule, so it can't exceed the collisions, and methods that all reach that limit may still differ on the barrier. Tunnelling, other conformers and a weakly bound molecule's free gliding are left out, so the spread isn't the whole error. These are single steps on an ideal face, and not rates of growth.", "celsius": [150, 250, 350, 450], "gas_pressure_Pa": 10, "log10_collisions_with_a_site_per_second": [4.2, 4.2, 4.1, 4.1], "the_whole_molecule": {"vibrations": "calculated", "entropy_of_adsorption_J_per_mol_K_at_250_C_and_1_bar": -296, "desorption": {"log10_prefactor_per_second_at_250_C": 23.4, "log10_rate_constant_per_second": {"r²SCAN+rVV10": [-15.7, -8.2, -3.1, 0.5], "rev-vdW-DF2": [-6.0, -0.4, 3.4, 6.1], "optB88-vdW": [-10.5, -4.0, 0.4, 3.5], "spread": [9.7, 7.8, 6.5, 5.6]}}, "log10_share_of_sites_taken_if_it_did_not_react": {"r²SCAN+rVV10": [0.0, 0.0, 0.0, 0.0], "rev-vdW-DF2": [0.0, 0.0, -0.1, -2.0], "optB88-vdW": [0.0, 0.0, 0.0, -0.1], "spread": [0.0, 0.0, 0.1, 2.0]}}, "reactions": [{"equation": "O–H* + Ti(NMe₂)₄ → O–Ti(NMe₂)₃* + HNMe₂", "vibrations": "calculated", "over_its_transition_state_from_the_bound_molecule": {"log10_prefactor_per_second_at_250_C": 12.4, "log10_rate_constant_per_second": {"r²SCAN+rVV10": [7.7, 8.6, 9.2, 9.7], "rev-vdW-DF2": [8.2, 9.0, 9.5, 9.9], "optB88-vdW": [7.7, 8.6, 9.2, 9.7], "spread": [0.5, 0.4, 0.3, 0.2]}}, "log10_reverse_rate_constant_per_second": {"r²SCAN+rVV10": [5.6, 7.0, 7.9, 8.6], "rev-vdW-DF2": [4.7, 6.3, 7.3, 8.1], "optB88-vdW": [4.4, 6.0, 7.1, 7.9], "spread": [1.2, 1.0, 0.8, 0.7]}, "desorption_of_its_by_product": {"log10_prefactor_per_second_at_250_C": 19.1, "log10_rate_constant_per_second": {"r²SCAN+rVV10": [6.8, 9.1, 10.7, 11.8], "rev-vdW-DF2": [10.1, 11.8, 13.0, "at once"], "optB88-vdW": [8.6, 10.6, 11.9, 12.9], "spread": [2.7, 2.3, null]}}, "log10_chance_that_a_colliding_molecule_reacts_before_it_leaves": {"r²SCAN+rVV10": [0.0, 0.0, 0.0, 0.0], "rev-vdW-DF2": [0.0, 0.0, 0.0, 0.0], "optB88-vdW": [0.0, 0.0, 0.0, 0.0], "spread": [0.0, 0.0, 0.0, 0.0]}, "log10_rate_per_site_per_second_if_it_were_the_only_reaction": {"r²SCAN+rVV10": [4.2, 4.2, 4.1, 4.1], "rev-vdW-DF2": [4.2, 4.2, 4.1, 4.1], "optB88-vdW": [4.2, 4.2, 4.1, 4.1], "spread": [0.0, 0.0, 0.0, 0.0]}}, {"equation": "Ti(NMe₂)₄ → Ti(NMe₂)₃* + NMe₂*", "note": "By r²SCAN+rVV10 at 150 °C its product mostly falls back, so its rate rests on the assumed further step, and would be higher if that is quicker.", "vibrations": "calculated and estimated", "over_its_transition_state_from_the_bound_molecule": {"log10_prefactor_per_second_at_250_C": 12.4, "log10_rate_constant_per_second": {"rev-vdW-DF2": [-5.7, -2.2, 1.8], "optB88-vdW": [-5.2, 0.4, 2.1]}}, "log10_rate_per_site_per_second_if_it_were_the_only_reaction": {"r²SCAN+rVV10": [-8.5, -7.0, -6.0, -5.3], "rev-vdW-DF2": [-7.7, -6.3, -5.5, -6.8], "optB88-vdW": [-7.2, -6.0, -5.1, -4.6], "spread": [1.3, 1.0, 0.9, 2.2]}}]}, "notes_on_the_results": {"doubts": ["This is one patch of 1.6 nm², whose sites differ from each other and from other patches', and it has many forms of much the same energy. Its thickness and oxygen content were set, and not calculated. In r²SCAN+rVV10 some of its Ru have weak moments, which weren't checked against a measurement.", "The face has rearranged under the bound molecule, in that 1 of its Ru–O bonds parted. The binding includes that, and no barrier to it was searched for.", "In r²SCAN+rVV10 the sizes of the face's moments grow by 4 μB in all under the bound molecule, and the binding includes that change."]}, "run_times": ["placing of the adsorbate's starts, by geometry alone: 10 s on 4 vCPUs (Intel Xeon).", "relaxations with a learned potential, and not DFT, 2 runs (169 atoms): 3 to 73 s each on one shared H100.", "anneals by molecular dynamics, and relaxations with a learned potential, and not DFT, 3 runs (159 to 169 atoms): 37 to 80 s each on one shared H100.", "search for poses with the learned potential PET-MAD-S 1.6.0 and D3 (169 atoms): 2,155 s on 16 vCPUs (AMD EPYC).", "search for poses with the learned potential PET-OMat-S 1.0.0 and D3 (169 atoms): 1,870 s on 16 vCPUs (AMD EPYC).", "a run of the DFT code that needed more memory, 71 runs (132 to 169 atoms): 941 to 17,895 s each on 16 vCPUs (AMD EPYC, Intel Xeon).", "r²SCAN+rVV10 relaxation, with the learned potential PET-MAD choosing the steps, 7 runs (132 to 169 atoms): 566 to 4,334 s each on 32 vCPUs (AMD EPYC, Intel Xeon).", "r²SCAN+rVV10 single point, with a search for lower electronic states, 17 runs (132 to 169 atoms): 1,030 to 6,132 s each on 16 vCPUs (AMD EPYC, Intel Xeon).", "r²SCAN+rVV10 relaxation of a molecule in the DFT code, with the learned potential PET-MAD choosing the steps (37 atoms): 45 s on 16 vCPUs (AMD EPYC).", "r²SCAN+rVV10 single point of a molecule in the DFT code, with a search for lower electronic states (37 atoms): 45 s on 16 vCPUs (AMD EPYC).", "r²SCAN+rVV10 relaxation, with the learned potential PET-MAD choosing the steps, 7 runs (132 to 169 atoms): 92 to 148 s each on one H100.", "search for the step's paths with the learned potential PET-MAD and D3(BJ), 3 runs (169 atoms): 3,879 to 6,482 s each on 32 vCPUs (AMD EPYC, Intel Xeon).", "r²SCAN+rVV10 search for saddles and their ends in the DFT code, with the learned potential PET-MAD choosing the steps, 5 runs (169 atoms): 7,953 to 31,831 s each on 32 vCPUs (AMD EPYC, Intel Xeon).", "r²SCAN+rVV10 relaxation of a molecule in the DFT code, with the learned potential PET-MAD choosing the steps (10 atoms): 15 s on 8 vCPUs (AMD EPYC).", "r²SCAN+rVV10 single point of a molecule in the DFT code, with a search for lower electronic states (10 atoms): 17 s on 8 vCPUs (AMD EPYC).", "rev-vdW-DF2 single point of a molecule in the DFT code, with a search for lower electronic states (37 atoms): 22 s on 16 vCPUs (AMD EPYC).", "optB88-vdW single point of a molecule in the DFT code, with a search for lower electronic states (37 atoms): 33 s on 16 vCPUs (AMD EPYC).", "RPBE single point of a molecule in the DFT code, with a search for lower electronic states (37 atoms): 15 s on 16 vCPUs (AMD EPYC).", "rev-vdW-DF2 single point of a molecule in the DFT code, with a search for lower electronic states (10 atoms): 31 s on 8 vCPUs (AMD EPYC).", "optB88-vdW single point of a molecule in the DFT code, with a search for lower electronic states (10 atoms): 31 s on 8 vCPUs (AMD EPYC).", "RPBE single point of a molecule in the DFT code, with a search for lower electronic states (10 atoms): 17 s on 8 vCPUs (AMD EPYC).", "rev-vdW-DF2 single point, with a search for lower electronic states, 3 runs (132 to 169 atoms): 700 to 796 s each on 16 vCPUs (AMD EPYC).", "optB88-vdW single point, with a search for lower electronic states, 3 runs (132 to 169 atoms): 1,033 to 3,097 s each on 16 vCPUs (AMD EPYC, Intel Xeon).", "RPBE single point, with a search for lower electronic states, 3 runs (132 to 169 atoms): 636 to 3,553 s each on 16 vCPUs (AMD EPYC, Intel Xeon).", "rev-vdW-DF2 single points on 4 structures in the DFT code, with a search for lower electronic states, 2 runs (169 atoms): 2,737 to 3,453 s each on 16 vCPUs (AMD EPYC).", "optB88-vdW single points on 4 structures in the DFT code, with a search for lower electronic states, 2 runs (169 atoms): 2,771 to 3,913 s each on 16 vCPUs (AMD EPYC).", "RPBE single points on 4 structures in the DFT code, with a search for lower electronic states, 2 runs (169 atoms): 2,499 to 6,968 s each on 16 vCPUs (AMD EPYC).", "r²SCAN+rVV10 force constants by finite differences in the DFT code, 55 runs (132 to 169 atoms): 1,137 to 8,438 s each on 32 vCPUs (AMD EPYC, Intel Xeon).", "r²SCAN+rVV10 force constants by finite differences in the DFT code (37 atoms): 1,387 s on 16 vCPUs (AMD EPYC).", "r²SCAN+rVV10 force constants by finite differences in the DFT code (10 atoms): 596 s on 8 vCPUs (Intel Xeon)."]}